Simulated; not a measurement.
{"formula": "C6H8Cl2N4", "space_group": "C2/c", "property": "band gap", "method": {"name": "HSE06, without phonons or spin–orbit coupling, but for the values that name the coupling", "program": "dft", "known_error": "In our tests on crystals of molecules or rare-gas atoms, HSE06's gap was 2 to 4.6 eV narrower than our G₀W₀'s and 3.8 narrower than one measured band gap, though 0.3 above one edge of absorption."}, "notes": ["Coordinates of k are in the reciprocal axes of the conventional cell."], "values": {"band_gap_eV": 4.66, "gap_type": "direct", "valence_top_at": "zone-boundary point k = (1, 0, 0)", "conduction_bottom_at": "zone-boundary point k = (1, 0, 0)", "least_direct_gap_eV": 4.66, "band_gap_with_spin_orbit_eV": 4.66}, "structure": {"cell": {"a": 12.875, "b": 10.919, "c": 6.598, "beta": 111.3}, "sites": [["C", "4e", 0, 0.0682, 0.25], ["C", "4e", 0, 0.2008, 0.25], ["C", "8f", 0.083, 0.2784, 0.2341], ["C", "8f", 0.0919, 0.0095, 0.7944], ["H", "8f", 0.0921, 0.4759, 0.2462], ["H", "8f", 0.099, 0.2077, 0.7917], ["H", "8f", 0.1623, 0.2579, 0.2199], ["H", "8f", 0.1794, 0.0104, 0.3357], ["N", "8f", 0.0493, 0.3932, 0.2382], ["N", "8f", 0.0554, 0.1248, 0.7777], ["Cl", "8f", 0.1747, 0.3676, 0.7942]], "relaxed_in": "r²SCAN+rVV10", "starting_structure": "a measured one from the Crystallography Open Database"}, "ground_state": {"method": "r²SCAN+rVV10", "program": "dft", "energy_above_hull_meV_per_atom": 251, "band_gap_eV": 3.81, "magnetic_order": "none"}, "notes_on_the_results": {"notes": ["Spin–orbit coupling doesn't change the gap in r²SCAN on this structure, and so is taken not to change HSE06's.", "The remaining notes are on the crystal's structure and ground state.", "Its volume ends 5% smaller than in the measured structure from which it began. The calculation leaves out thermal and zero-point expansion.", "Another structure of this formula, a measured one (COD 2005472) in space group C2/m, made of separate Cl and C₆H₈N₄ groups whose atoms are bonded differently, lies 67 meV per atom below the crystal."]}, "run_times": {"this_property": ["HSE06 single point with band energies (40 atoms, 12 k-points, bands at 4 k-points): 26 s on 16 vCPUs (Intel Xeon).", "r²SCAN single point, 2 runs (40 atoms): 9 s (96 k-points) and 13 s (30 k-points) on 16 vCPUs (Intel Xeon).", "r²SCAN single point with band energies, 2 runs (40 atoms, 30 k-points): 11 s (bands at 25 k-points) and 27 s (bands at 67 k-points) on 16 vCPUs (Intel Xeon).", "r²SCAN+SOC single point with band energies (40 atoms, 30 k-points, with a search for the band edges over many further k-points): 33 s on 16 vCPUs (Intel Xeon).", "Together these used 32 vCPU-minutes.", "Of these, the runs added for a study of the band edges with spin–orbit coupling (methods run: r²SCAN, r²SCAN+SOC) used 25 vCPU-minutes.", "A calculation may also rest on runs that weren't added for it."]}}